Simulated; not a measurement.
{"formula": "Tb2Co3Si5", "space_group": "C2/c", "property": "Bader charges", "method": {"name": "r²SCAN, with Bader's analysis of the density", "program": "our DFT code", "known_error": "In our tests on ten compounds of lanthanides with 4f in the core, our DFT code's charge on the lanthanide was 0.03 to 0.08 e higher than VASP's, and no other element's differed by more."}, "notes": ["Sites are numbered by element in the order of the structure's list, and are given only where an element's atoms differ by 0.05 e or more.", "A Bader charge is not an oxidation state: in a salt it's usually smaller, and in an alloy it also counts how the atoms share the space.", "Our own script averages the atoms' charges, and gives any maximum of the density on a bond between two like atoms of a non-metal or metalloid to those atoms.", "Electrons between the atoms, as in an electride, count as an atom's unless the density has a maximum there.", "The remaining notes are on the crystal's structure and ground state.", "Tb is calculated as trivalent, with its 4f electrons held in the core, so their moment and levels are left out. Its PAW file is pslibrary's, regenerated with an added f projector that was set by agreement with VASP.", "r²SCAN can give a metal moments that are too large, or that the real one lacks, and can choose the wrong order."], "caution": "The crystal's structure or ground state is in some doubt; see the notes after the results.", "structure": {"cell": {"a": 10.709, "b": 11.379, "c": 5.491, "beta": 118.74}, "sites": [["Tb", "8f", 0.2344, 0.1349, 0.2363], ["Co", "4e", 0, 0.5045, 0.25], ["Co", "8f", 0.0994, 0.1375, 0.6276], ["Si", "4e", 0, 0.0118, 0.25], ["Si", "4e", 0, 0.2676, 0.25], ["Si", "4e", 0, 0.7162, 0.25], ["Si", "8f", 0.1606, 0.4, 0.1632]], "relaxed_in": "r²SCAN", "starting_structure": "a calculated one from the Materials Project"}, "values": {"mean_charges_e": {"Tb": 1.54, "Co": -0.74, "Si": -0.17}, "charges_of_unlike_sites_e": {"Co1": -0.43, "Co2": -0.89, "Si1": 0.1, "Si2": -0.24, "Si3": -0.11, "Si4": -0.31}, "mean_basin_volumes_Å3": {"Tb": 15.3, "Co": 13.9, "Si": 14.9}}, "ground_state": {"method": "r²SCAN", "program": "our DFT code", "energy_above_hull_meV_per_atom": 0, "magnetic_order_without_4f_moments": "antiferromagnetic", "kind_of_order_is_decided_in_this_method": false}, "notes_on_the_results": {"notes": ["The remaining notes are on the crystal's structure and ground state.", "The magnetic order is undecided, since the lowest states are too close to rank with confidence."]}, "run_times": {"this_property": ["Our DFT code, r²SCAN single point with Bader charges (40 atoms, 180 k-points, spin-polarised): 8.9 min on 16 vCPUs (AMD EPYC)."]}}